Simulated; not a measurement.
{"formula": "RuB", "space_group": "I4_1md", "property": "Bader charges", "method": {"name": "r²SCAN, with Bader's analysis of the density", "program": "our DFT code", "known_error": "In our tests on over 100 crystals, our DFT code's and VASP's mean charges of an element differed by 0.01 e in the median, and by about 0.3 e at most, in perchlorates, where our DFT code's match a calculation with all the electrons."}, "notes": ["A Bader charge is not an oxidation state: in a salt it's usually smaller, and in an alloy it also counts how the atoms share the space.", "Our own script averages the atoms' charges, and gives any maximum of the density on a bond between two like atoms of a non-metal or metalloid to those atoms.", "Electrons between the atoms, as in an electride, count as an atom's unless the density has a maximum there."], "structure": {"cell": {"a": 2.835, "c": 10.075}, "sites": [["Ru", "4a", 0, 0, 0], ["B", "4a", 0, 0, 0.418]], "relaxed_in": "r²SCAN", "starting_structure": "a calculated one from the Alexandria database"}, "values": {"mean_charges_e": {"Ru": 0.04, "B": -0.04}, "mean_basin_volumes_Å3": {"Ru": 13.2, "B": 7.1}}, "ground_state": {"method": "r²SCAN", "program": "our DFT code", "energy_above_hull_meV_per_atom": 80, "magnetic_order": "none"}, "notes_on_the_results": {"notes": ["The remaining notes are on the crystal's structure and ground state.", "The crystal lies 80 meV per atom above another structure of this formula, one built by analogy with a form of OsB, in space group P-6m2."]}, "run_times": {"this_property": ["Our DFT code, r²SCAN single point with Bader charges (4 atoms, 6,561 k-points): 21 s on 4 vCPUs (AMD EPYC)."]}}